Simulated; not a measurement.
{"step": "Ni(iPr-dad)2* → Ni(iPr-dad)* + iPr-dad*", "covered_by": "I*, 6 in the cell, or 3.9 a nm²", "abbreviations": {"iPr-dad": "1,4-diisopropyl-1,4-diazabutadiene, C8H16N2"}, "face": "NiSi(111)", "about": "Part of a network of reactions for the thermal atomic layer deposition of NiSi on itself. The slab was cut from the crystal at rev-vdW-DF2's lattice (a = 5.156, b = 3.364, c = 5.600 Å), and is 8.2 Å thick, with its lowest 57% of atoms held and Ni and Si outermost. In rev-vdW-DF2 it had the lowest surface energy, by only 1 to 3%, of 39 endings of 9 low-index faces that aren't polar, each in its smallest cell, at chemical potentials midway between those of the film's equilibria with its two neighbouring solids. In rev-vdW-DF2's tests of this slab with Cl, CO and an adatom, a finer k-mesh than the energies' moved an energy of adsorption by up to 0.01 eV (0.8%), a wider cell (where the site was the same) by 0.009 eV (0.7%), and more held layers by 0.03 eV (2.3%), where the percentages are of those energies' mean size.", "method": "Plane-wave PAW DFT in our DFT code. rev-vdW-DF2 made the structures and vibrations, from starts that learned potentials proposed, and r²SCAN+rVV10, optB88-vdW and RPBE are single points on those structures. optB88-vdW is close kin to rev-vdW-DF2, so their agreement shows little. RPBE has no dispersion, so it binds large fragments too weakly, to the slab and to each other. A star marks what is adsorbed. Energies are electronic, with no zero-point energy unless they say so. PET-MAD ran with D3 dispersion. The slab is Ni56Si64, with its lowest 68 atoms held, in a cell of 1.54 nm² by 30 Å, with a dipole correction. Its k-mesh is 2×2 shifted for structures and 3×3 shifted for energies, which are extrapolated from a Gaussian smearing of 0.2 eV. Each energy had a search for lower electronic states. rev-vdW-DF2's also tested for a magnet, and the other methods have spin only where it found one. In a bond or a structure the slab's atoms are marked (s) and the layer's (l), and z is from the slab's highest atom under the layer alone. Atoms count as bonded within 1.22 times the sum of their covalent radii plus 0.1 Å, and hollows of different stacking aren't told apart. Wavenumbers are with the slab held still, so by the reduced mass the stretch of a bond to one of its atoms is too low, by up to about half where that atom is much the lighter. The layer is held still too, so the stretch of a heavy atom's bond to one of its light atoms can be several times too low. The layer's copies are spectators, and whatever the equation names is added to them. Every structure has that same count, which stay whole on the slab but are arranged anew, and its energy is taken against the layer alone, as its own search arranged it, which needn't be the lowest way. What is added can squeeze the spectators into the rest of a small cell, which can cost more than on a wide face at this coverage. Only a metal atom that is added, bare or in a complex, may bond to spectators, and not if one of its ligands is their like. Any other bond to one counts as another species, and so as another step. Whether such a layer would form, or last at a process's temperature, isn't tested here. Each reactant and product is at its lowest found, in a cell of its own with the whole layer. But Ni(iPr-dad)2* was sought by landing the free molecule, so a lower form may lie behind a barrier. A path may pass through such a form, and the values still count from the given one.", "the_layer_alone_in_rev-vdW-DF2": {"copies_by_their_bonds": {"I to 1 Si": 4, "I to 1 Ni and 1 Si": 2}}, "search": "The learned potential PET-MAD began 32 scans, tried tops in 96 further arrangements of the spectators, and refined the lowest. DFT tried 2 of its lowest paths, and a lower one may exist. Moves between sites, of the spectators too, are taken to be faster than the step.", "known_errors": ["Against 15 barriers of small molecules on Ru, Rh, Ir and NiAl, derived from measurements (three are those of functionals that match molecular beams, one of them RPBE), the mean absolute error was 0.41 eV (46% of the mean size) in rev-vdW-DF2, 0.50 (55%) in r²SCAN+rVV10, 0.35 (39%) in optB88-vdW and 0.16 (18%) in RPBE. On average rev-vdW-DF2 put the 7 from the gas 0.56 eV (77%) too low, the 5 splittings on the surface 0.29 eV (31%) too low and the 3 recombinations 0.28 eV (22%) too high. In rev-vdW-DF2, 29 differences between them of over 0.2 eV (0.87 on average) were 58% off, and 86% had the right sign. So rev-vdW-DF2 missed our pass mark (0.2 eV and 25%, with differences under 50% off and 85% right in sign). RPBE met it. Trends between faces are barely tested. No measured case had a halogen, a precursor or a large ligand, or was on Mo or a silicide.", "In all 26 whole reactions that were checked against tabulated enthalpies (of metal halides, carbonyls and RuO₄), all four methods put the way from the gaseous precursor to the film too far uphill, by a mean 1.6 to 1.9 eV a molecule (47% to 57% of the mean size). Their spread doesn't show this error, and how it's shared among the steps is unknown.", "That check is of clean faces. Among spectators only two values were checked, water's binding among O on Ru and CO's barrier to burning among O on Rh (with 0.44 of a layer, against the measured 0.5), and the mean absolute error was 0.18 eV (20% of the mean size) in rev-vdW-DF2, 0.33 (37%) in r²SCAN+rVV10, 0.18 (21%) in optB88-vdW and 0.27 (30%) in RPBE. These are too few for a pass.", "A lower arrangement may exist. A fragment that is no step's reactant has seldom had such a start.", "Of 161 random states and tops on covered faces, a search twice as long from another seed found one lower by over 0.1 eV for 29 (18%), by 1.12 eV at most, and only a higher one for 25. It found one for 1 of the 2 that had none.", "In 14 random cases with no spin in the narrower cells, VASP's r²SCAN+rVV10 gave the saddles' heights over their two ends within 0.008 eV of this program's on average (1.0% of their mean size), and 0.04 eV at worst."], "outcome": "The top is a saddle that was converged on DFT's forces, with a negative curvature along its mode. DFT relaxations from its two sides gave the structures before and after it. Those could stop at 0.05 eV/Å, so either may be a shelf and no true minimum.", "top_above_the_reactants_eV": {"covered": {"rev-vdW-DF2": 0.95, "optB88-vdW": 0.91}}, "top_above_the_free_molecule_eV": {"covered": {"rev-vdW-DF2": -0.24, "r²SCAN+rVV10": -0.62, "optB88-vdW": -0.65, "RPBE": 1.82, "range": "2.47 eV, 297% of their mean size (0.41 eV without RPBE)", "signs": "differ, but only by RPBE's"}, "clean": {"rev-vdW-DF2": -1.93, "r²SCAN+rVV10": -2.17, "optB88-vdW": -2.13, "RPBE": 0.63}}, "rates": {"about": "By transition-state theory, at kT/h over the highest in free energy of the top and the two sides, with no tunnelling, diffusion or count of equivalent paths. Where two fragments meet, a constant is per site, and is to be multiplied by both coverages. The adsorbate's atoms vibrate harmonically on a rigid slab, with imaginary modes and those under 50 cm⁻¹ raised to that, which understates the entropy of what is loosely bound. They leave out the layer's own vibrations and the entropy of its arrangements. The products apart have no energy here, so no rise to them is counted.", "°C": [200, 300, 400], "forward": {"rev-vdW-DF2_zero_point_change_to_the_top_eV": -0.1, "rev-vdW-DF2_prefactor_over_the_top_at_300_°C_per_s": "2.4e+12", "log10_rate_constant_per_s": {"rev-vdW-DF2": [3.3, 4.9, 6.1], "r²SCAN+rVV10": [6.1, 7.3, 8.0], "optB88-vdW": [3.7, 5.2, 6.3], "RPBE": [0.3, 2.4, 3.9], "range": [5.8, 4.9, 4.1], "range_without_RPBE": [2.8, 2.4, 1.9]}}, "from_the_gas": {"about": "Of an ideal gas that is trapped at every collision, and then either leaves or takes this step, on 15 sites a nm². It assumes a free way to where the path begins, which may be a ready hole in the layer, so the real chance may be orders of magnitude lower.", "collisions_per_site_and_s_at_10_Pa": [4400.0, 4000.0, 3700.0], "log10_chance_per_collision_if_the_way_in_is_free": {"rev-vdW-DF2": [-4.2, -4.5, -4.7], "r²SCAN+rVV10": [-0.4, -1.2, -1.9], "optB88-vdW": [-0.2, -1.0, -1.7], "RPBE": [-26.1, -22.6, -20.1], "range": [25.9, 21.6, 18.4], "range_without_RPBE": [4.0, 3.5, 3.0]}}}, "in_rev-vdW-DF2": {"apart": {"Ni(iPr-dad)2*": "it lies clear of the slab"}, "along_the_path": {"before": {"eV_against_the_top_on_the_structures_mesh": -1.01, "parting_Ni1–N38_Å": 1.91, "bonded": "C to 1 Si; N to 1 Si; Ni to a spectator's I"}, "top": {"eV_against_the_top_on_the_structures_mesh": 0.0, "parting_Ni1–N38_Å": 3.43, "bonded": "C to 1 Si; N to 1 Si; Ni to a spectator's I"}, "after": {"eV_against_the_top_on_the_structures_mesh": -0.09, "parting_Ni1–N38_Å": 4.39, "bonded": "C to 1 Si; N to 1 Si; Ni to a spectator's I"}}, "at_the_top": {"bonds_to_the_slab_Å": {"C41–Si(s)": [1.99], "N43–Si(s)": [1.76]}, "own_bonds_Å": {"C2–C6": 1.53, "C6–C8": 1.53, "Ni1–N12": 1.93, "C6–N12": 1.48, "N12–C13": 1.31, "C13–C15": 1.43, "Ni1–N17": 1.93, "C15–N17": 1.31, "N17–C18": 1.48, "C18–C20": 1.53, "C18–C24": 1.53, "C28–C32": 1.52, "C32–C34": 1.53, "C32–N38": 1.47, "N38–C39": 1.27, "C39–C41": 1.53, "C41–N43": 1.46, "N43–C44": 1.48, "C44–C46": 1.53, "C44–C50": 1.52}, "bader_charge_e": -0.81, "bader_charges_e": {"Ni1": 0.62, "C2": 0.02, "C6": 0.33, "C8": 0.03, "N12": -1.08, "C13": 0.54, "C15": 0.55, "N17": -1.06, "C18": 0.33, "C20": 0.02, "C24": 0.02, "C28": 0.0, "C32": 0.35, "C34": 0.03, "N38": -1.12, "C39": 0.68, "C41": -0.22, "N43": -1.37, "C44": 0.34, "C46": 0.02, "C50": 0.0}, "work_function_eV": {"the_layer_alone": 4.93, "with_it": 3.57}, "moment_of_the_cell_μB": 1.0, "wavenumbers_cm-1": "104i 32 37 44 48 62 63 67 76 82 88 92 96 113 116 119 142 150 158 169 201 205 220 224 234 241 246 249 254 265 278 281 291 299 307 345 347 374 377 385 398 406 411 437 456 478 504 542 556 599 605 691 701 798 815 820 821 850 875 878 886 897 904 908 910 923 926 927 927 932 941 969 1003 1043 1047 1077 1094 1100 1100 1107 1113 1120 1133 1141 1148 1150 1153 1159 1241 1245 1270 1272 1275 1301 1308 1312 1318 1322 1337 1343 1345 1347 1350 1351 1363 1364 1366 1390 1402 1414 1426 1428 1431 1431 1434 1436 1437 1443 1446 1450 1451 1453 1457 1460 1468 1544 1640 2590 2820 2838 2892 2899 2931 2931 2936 2937 2941 2942 2947 2963 2964 2970 2993 2995 3000 3003 3004 3006 3010 3012 3013 3014 3014 3016 3022 3027 3037 3045 3069", "to_the_nearest_spectators_Å": ["Ni1–I(l) 2.48", "H30–I(l) 3.09", "H25–I(l) 3.14"]}}, "notes": ["Ni(iPr-dad)2* is bound differently on the clean face (Ni to 1 Si; N to 1 Si (×2); C to 1 Si), so the two faces' values are of unlike states.", "In RPBE the reactant lies above the free molecule at this structure, so barriers and rates from that state mean little there."], "doubts": ["The barrier to getting through the layer from the gas has no estimate here, and may be what limits this step."], "run_times": ["a search for a fragment's layers with the learned potential PET-MAD (136 atoms): 3,030 s on 16 vCPUs (AMD EPYC).", "anneals by molecular dynamics, and relaxations with a learned potential, and not DFT (126 atoms): 107 s on one shared H100.", "relaxations with a learned potential, and not DFT (126 atoms): 1 s on one shared H100.", "rev-vdW-DF2 relaxation of a slab in our DFT code, 5 runs (126 atoms): 106 to 535 s each on 16 vCPUs (AMD EPYC, Intel Xeon).", "rev-vdW-DF2 single point on a slab in our DFT code, with a search for lower electronic states, 3 runs (126 atoms): 74 to 2,286 s each on 16 vCPUs (AMD EPYC, Intel Xeon).", "a search for a fragment's poses with the learned potential PET-MAD (173 atoms): 2,710 s on 16 vCPUs (Intel Xeon).", "a search for a step's saddles with the learned potential PET-MAD, 2 runs (173 to 179 atoms): 5,264 to 7,038 s each on 16 vCPUs (AMD EPYC).", "a search for a fragment's poses among spectators with the learned potential PET-MAD (179 atoms): 1,363 s on 16 vCPUs (Intel Xeon).", "rev-vdW-DF2 search for a saddle and its ends in our DFT code, with the learned potential PET-MAD choosing the steps (179 atoms): 3,183 s on 16 vCPUs (AMD EPYC).", "r²SCAN+rVV10 single point on a slab in our DFT code, with a search for lower electronic states (126 atoms): 509 s on 16 vCPUs (Intel Xeon).", "optB88-vdW single point on a slab in our DFT code, with a search for lower electronic states (126 atoms): 275 s on 16 vCPUs (Intel Xeon).", "RPBE single point on a slab in our DFT code, with a search for lower electronic states (126 atoms): 74 s on 16 vCPUs (AMD EPYC).", "rev-vdW-DF2 single point on a slab in our DFT code, with a search for lower electronic states (179 atoms): 1,119 s on 32 vCPUs (Intel Xeon).", "r²SCAN+rVV10 single point on a slab in our DFT code, with a search for lower electronic states (179 atoms): 582 s on 32 vCPUs (AMD EPYC).", "optB88-vdW single point on a slab in our DFT code, with a search for lower electronic states (179 atoms): 292 s on 32 vCPUs (AMD EPYC).", "RPBE single point on a slab in our DFT code, with a search for lower electronic states (179 atoms): 363 s on 32 vCPUs (AMD EPYC).", "rev-vdW-DF2 force constants of an adsorbate by finite differences in our DFT code, 9 runs (179 atoms): 1,856 to 8,441 s each on 16 vCPUs (AMD EPYC, Intel Xeon)."]}